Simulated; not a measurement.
{"material": "ZnO, as a (0001) film at -3% biaxial strain", "wanted": "its permittivity, stiffness and piezoelectric constants", "series": ["Wurtzites, in a cell of 48 formula units, as a film at -3% strain: the host changes", "ZnO, in a cell of 48 formula units, as a film: the strain changes"], "method": "Plane-wave PAW DFT in our DFT code, at 0 K, in a neutral periodic cell of 48 formula units, Zn48O48, with a smooth cutoff centred at 570 eV (510 in HSE06). Structures were searched with the learned potential PET-MAD, and relaxed on the forces of r²SCAN+rVV10. The film is a bulk cell with no surfaces, whose plane is held at this strain from the same composition's stress-free wurtzite phase (positive is tensile). Its height is free. Values in r²SCAN, PBEsol and LDA are each relaxed again in that functional, on its own lattice. Gaps are between the last filled and the first empty level on four k-points that include Γ, after a search for lower electronic states, and HSE06's are on the r²SCAN+rVV10 structures. Optical permittivities and Born charges are by perturbation theory, on k-points that our DFT code refines. The ions' harmonic response, the stiffness and the Berry phases are by finite differences on a shifted 2×2×2 k-mesh.", "definitions": "Permittivities are relative and at fixed strain, stiffnesses are at fixed field, and piezoelectric constants are the proper ones. All are those of one domain, with no part from moving walls, hopping defects or a change of phase. Axis 3 is c, from a cation to the anion that it bonds along c, and the tensors are averaged about it. d33f = e33/C33 and e31f = e31 − e33·C13/C33 are a clamped film's, kt² = e33²/(e33² + ε₀·ε33·C33), and the sound speed is the longitudinal one at open circuit. Stiffnesses are the slopes of the stress in the strained state, and C13 is that of σ3. The effective polar frequency is that at which one vibration with all the Born charges' strength would give the ions' part of the permittivity. The shifts are means along axis 3, for a field or a strain along it, and linearity is tested only there. Coordinations are Hoppe's effective ones.", "known_errors": ["Mean errors of r²SCAN+rVV10 against measurements at room temperature, with marks that were set beforehand: undoped wurtzites' stiffness, 5% on 15 values (mark 10%); undoped wurtzites' piezoelectric constants, 17% on 6 values (mark 20%); undoped wurtzites' static permittivity, 8% on 5 values (mark 15%); d33 in wurtzite alloys other than AlScN, 57% on 4 values (mark 30%), which misses; their gain in d33, 37% on 6 changes with doping (mark 50%); wurtzites' optical permittivity, 12% on 11 values (mark 10%) and 37% on 5 changes with doping (mark 50%), which misses.", "For ZnO and its alloys alone, the sizes were off by these amounts: static permittivity +12 to +18% (2 values); constants e +9 to +43% (3 values); constants d +71 to +122% (2 values); stiffness −19 to +14% (5 values); optical permittivity +13 to +20% (7 values).", "Most alloys' measured values are films' or resonators', and laboratories differ by up to about half, so that error may not all be the method's. Strained films, GaN's piezoelectric constants and hosts other than AlN, GaN and ZnO weren't checked against measurements.", "Against denser k-meshes, in three alloys, the semilocal permittivities, stiffnesses and e33 moved by 0.2% at most, and the shears' e by under 2%.", "In 8 polar cells VASP, along our DFT code's patterns of shifts, differed on average by 12.6% in the ions' part of ε33, 1.2% in e33 and 0.3% in C33.", "In 12 nitride alloys, the standard deviation between two or three quasi-random arrangements was 0 to 8% in e33, 1 to 12% in d33f and 0 to 5% in ε33."], "phases": {"wurtzite": {"static_permittivity_33": {"r²SCAN+rVV10": 8.94, "r²SCAN": 9.05, "PBEsol": 10.27, "LDA": 9.55}, "static_permittivity_11": {"r²SCAN+rVV10": 8.4, "r²SCAN": 8.42, "PBEsol": 9.67, "LDA": 9.08}, "optical_permittivity_33": {"r²SCAN+rVV10": 4.6, "r²SCAN": 4.54, "PBEsol": 5.48, "LDA": 5.27}, "optical_permittivity_11": {"r²SCAN+rVV10": 4.36, "r²SCAN": 4.3, "PBEsol": 5.28, "LDA": 5.05}, "e33_C_per_m2": {"r²SCAN+rVV10": 1.0, "r²SCAN": 0.95, "PBEsol": 0.94, "LDA": 1.02}, "e31_C_per_m2": {"r²SCAN+rVV10": -0.86, "r²SCAN": -0.85, "PBEsol": -0.87, "LDA": -0.89}, "e15_C_per_m2": {"r²SCAN+rVV10": -0.67, "r²SCAN": -0.63, "PBEsol": -0.62, "LDA": -0.66}, "d33f_pm_per_V": {"r²SCAN+rVV10": 3.45, "r²SCAN": 3.31, "PBEsol": 3.38, "LDA": 3.31}, "e31f_C_per_m2": {"r²SCAN+rVV10": -1.32, "r²SCAN": -1.27, "PBEsol": -1.29, "LDA": -1.36}, "thickness_coupling_kt2_percent": {"r²SCAN+rVV10": 4.2, "r²SCAN": 3.8, "PBEsol": 3.4, "LDA": 3.8}, "C33_GPa": {"r²SCAN+rVV10": 290, "r²SCAN": 286, "PBEsol": 279, "LDA": 308}, "C11_GPa": {"r²SCAN+rVV10": 215, "r²SCAN": 215, "PBEsol": 206, "LDA": 224}, "C12_GPa": {"r²SCAN+rVV10": 143, "r²SCAN": 139, "PBEsol": 135, "LDA": 149}, "C13_GPa": {"r²SCAN+rVV10": 134, "r²SCAN": 128, "PBEsol": 125, "LDA": 141}, "C44_GPa": {"r²SCAN+rVV10": 29, "r²SCAN": 31, "PBEsol": 30, "LDA": 32}, "sound_speed_along_c_km_per_s": {"r²SCAN+rVV10": 7.13, "r²SCAN": 7.09, "PBEsol": 6.98, "LDA": 7.21}, "gap_eV": {"r²SCAN+rVV10": 1.17, "r²SCAN": 1.21, "PBEsol": 0.67, "LDA": 0.77, "HSE06": 2.52}, "lattice_constants_A": {"r²SCAN+rVV10": [3.129, 5.355], "r²SCAN": [3.138, 5.365], "PBEsol": [3.132, 5.368], "LDA": [3.092, 5.309]}, "what_explains_them_in_r²SCAN+rVV10": {"c_over_a": 1.712, "mean_u": 0.3638, "least_and_most_buckling_of_a_column_A": [0.73, 0.73], "volume_per_cation_site_A3": 22.7, "density_g_per_cm3": 5.953, "by_element": {"Zn": {"coordination": 4.0, "bond_A": 1.948, "bader_charge_e": 1.29, "born_charge_11_33_e": [2.04, 2.18], "shift_against_O_pm_per_MV_per_cm": 0.25, "shift_against_O_pm_per_percent_of_strain": 1.13}, "O": {"coordination": 4.0, "bond_A": 1.948, "bader_charge_e": -1.29, "born_charge_11_33_e": [-2.04, -2.18]}}, "mean_stress_in_the_plane_GPa": -6.9, "effective_polar_frequency_11_33_per_cm": [417, 430], "ions'_part_of_the_permittivity_33": {"linear": 4.34, "between fields of ±1 MV/cm": 4.33}, "with_the_ions_clamped": {"e33_C_per_m2": -0.74, "C33_GPa": 369}, "ions'_part_of_e33_C_per_m2": {"linear": 1.74, "between strains of ±0.5%": 1.74}}}}, "changes": {"from": "ZnO, as a (0001) film at 0% biaxial strain", "the wurtzite phase's static permittivity along c": {"r²SCAN+rVV10": -0.58, "r²SCAN": -0.6, "PBEsol": -0.6, "LDA": -0.56, "methods_agree_on_the_sign": "yes"}, "the wurtzite phase's e33, in C/m²": {"r²SCAN+rVV10": -0.33, "r²SCAN": -0.31, "PBEsol": -0.3, "LDA": -0.3, "methods_agree_on_the_sign": "yes"}, "the wurtzite phase's d33 with its plane clamped, in pm/V": {"r²SCAN+rVV10": -2.5, "r²SCAN": -2.39, "PBEsol": -2.36, "LDA": -2.21, "methods_agree_on_the_sign": "yes"}, "the wurtzite phase's thickness coupling kt², in %": {"r²SCAN+rVV10": -4.4, "r²SCAN": -4.0, "PBEsol": -3.5, "LDA": -3.7, "methods_agree_on_the_sign": "yes"}, "the wurtzite phase's C33, in GPa": {"r²SCAN+rVV10": 67, "r²SCAN": 65, "PBEsol": 62, "LDA": 69, "methods_agree_on_the_sign": "yes"}}, "r²SCAN+rVV10_structure_of_the_wurtzite_phase": {"cell_A": [[9.386, 0.0, 0.0], [0.0, 10.838, 0.0], [0.0, 0.0, 10.71]], "fractional_positions": {"Zn": "0.0000 0.0000 0.0000; 0.1667 0.2500 0.0000; 0.0000 0.1667 0.2500; 0.1667 0.4167 0.2500; 0.0000 0.0000 0.5000; 0.1667 0.2500 0.5000; 0.0000 0.1667 0.7500; 0.1667 0.4167 0.7500; 0.0000 0.5000 0.0000; 0.1667 0.7500 0.0000; 0.0000 0.6667 0.2500; 0.1667 0.9167 0.2500; 0.0000 0.5000 0.5000; 0.1667 0.7500 0.5000; 0.0000 0.6667 0.7500; 0.1667 0.9167 0.7500; 0.3333 0.0000 0.0000; 0.5000 0.2500 0.0000; 0.3333 0.1667 0.2500; 0.5000 0.4167 0.2500; 0.3333 0.0000 0.5000; 0.5000 0.2500 0.5000; 0.3333 0.1667 0.7500; 0.5000 0.4167 0.7500; 0.3333 0.5000 0.0000; 0.5000 0.7500 0.0000; 0.3333 0.6667 0.2500; 0.5000 0.9167 0.2500; 0.3333 0.5000 0.5000; 0.5000 0.7500 0.5000; 0.3333 0.6667 0.7500; 0.5000 0.9167 0.7500; 0.6667 0.0000 0.0000; 0.8333 0.2500 0.0000; 0.6667 0.1667 0.2500; 0.8333 0.4167 0.2500; 0.6667 0.0000 0.5000; 0.8333 0.2500 0.5000; 0.6667 0.1667 0.7500; 0.8333 0.4167 0.7500; 0.6667 0.5000 0.0000; 0.8333 0.7500 0.0000; 0.6667 0.6667 0.2500; 0.8333 0.9167 0.2500; 0.6667 0.5000 0.5000; 0.8333 0.7500 0.5000; 0.6667 0.6667 0.7500; 0.8334 0.9167 0.7500", "O": "0.0000 0.0000 0.1819; 0.1667 0.2500 0.1819; 0.0000 0.1667 0.4319; 0.1667 0.4167 0.4319; 0.0000 0.0000 0.6819; 0.1667 0.2500 0.6819; 0.0000 0.1667 0.9319; 0.1667 0.4167 0.9319; 0.0000 0.5000 0.1819; 0.1667 0.7500 0.1819; 0.0000 0.6667 0.4319; 0.1667 0.9167 0.4319; 0.0000 0.5000 0.6819; 0.1667 0.7500 0.6819; 0.0000 0.6667 0.9319; 0.1667 0.9167 0.9319; 0.3333 0.0000 0.1819; 0.5000 0.2500 0.1819; 0.3333 0.1667 0.4319; 0.5000 0.4167 0.4319; 0.3333 0.0000 0.6819; 0.5000 0.2500 0.6819; 0.3333 0.1667 0.9319; 0.5000 0.4167 0.9319; 0.3333 0.5000 0.1819; 0.5000 0.7500 0.1819; 0.3333 0.6667 0.4319; 0.5000 0.9167 0.4319; 0.3333 0.5000 0.6819; 0.5000 0.7500 0.6819; 0.3333 0.6667 0.9319; 0.5000 0.9167 0.9319; 0.6667 0.0000 0.1819; 0.8333 0.2500 0.1819; 0.6667 0.1667 0.4319; 0.8333 0.4167 0.4319; 0.6667 0.0000 0.6819; 0.8333 0.2500 0.6819; 0.6667 0.1667 0.9319; 0.8333 0.4167 0.9319; 0.6667 0.5000 0.1819; 0.8333 0.7500 0.1819; 0.6667 0.6667 0.4319; 0.8333 0.9167 0.4319; 0.6667 0.5000 0.6819; 0.8333 0.7500 0.6819; 0.6667 0.6667 0.9319; 0.8333 0.9167 0.9319"}}, "run_times": ["one phase's search with PET-MAD, and its r²SCAN+rVV10 relaxations in our DFT code (96 atoms): 60 s on 4 vCPUs (AMD EPYC).", "one phase's r²SCAN+rVV10 relaxations in our DFT code as a clamped film, with starts and steps from PET-MAD (96 atoms): 59 s on 4 vCPUs (AMD EPYC).", "r²SCAN+rVV10 relaxations and responses to fields and strains, for 1 phase, in our DFT code (96 atoms): 94 s on one H100.", "the phases relaxed again in r²SCAN, in our DFT code, with steps from PET-MAD (96 atoms): 83 s on 4 vCPUs (AMD EPYC).", "r²SCAN relaxations and responses to fields and strains, for 1 phase, in our DFT code (96 atoms): 67 s on one H200.", "the phases relaxed again in PBEsol, in our DFT code, with steps from PET-MAD (96 atoms): 57 s on 4 vCPUs (AMD EPYC).", "PBEsol relaxations and responses to fields and strains, for 1 phase, in our DFT code (96 atoms): 60 s on one H200.", "the phases relaxed again in LDA, in our DFT code, with steps from PET-MAD (96 atoms): 84 s on 4 vCPUs (AMD EPYC).", "LDA relaxations and responses to fields and strains, for 1 phase, in our DFT code (96 atoms): 52 s on one H200.", "HSE06 single points in our DFT code, with a search for lower electronic states (96 atoms): 11 s on one H200."]}